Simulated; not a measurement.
{"formula": "In2Se3", "space_group": "Cc", "property": "Bader charges", "method": {"name": "r²SCAN+rVV10, with Bader's analysis of the density", "program": "our DFT code", "known_error": "In our tests on over 100 crystals, our DFT code's and VASP's mean charges of an element differed by 0.01 e in the median, and by about 0.3 e at most, in perchlorates, where our DFT code's match a calculation with all the electrons."}, "notes": ["A Bader charge is not an oxidation state: in a salt it's usually smaller, and in an alloy it also counts how the atoms share the space.", "Our own script averages the atoms' charges, and gives any maximum of the density on a bond between two like atoms of a non-metal or metalloid to those atoms."], "caution": "The crystal's structure or ground state is in some doubt; see the notes after the results.", "structure": {"cell": {"a": 7.093, "b": 12.275, "c": 7.077, "beta": 109.23}, "sites": [["In", "4a", 0, 0.0847, 0], ["In", "4a", 0.0281, 0.2558, 0.5036], ["Se", "4a", 0.1249, 0.4243, 0.3517], ["Se", "4a", 0.138, 0.2669, 0.8956], ["Se", "4a", 0.1781, 0.0801, 0.3912]], "relaxed_in": "r²SCAN+rVV10", "starting_structure": "a calculated one from the Alexandria database"}, "values": {"mean_charges_e": {"In": 1.11, "Se": -0.74}, "mean_basin_volumes_Å3": {"In": 21.0, "Se": 34.5}}, "ground_state": {"method": "r²SCAN+rVV10", "program": "our DFT code", "energy_above_hull_meV_per_atom": 9, "magnetic_order": "none"}, "notes_on_the_results": {"notes": ["The remaining notes are on the crystal's structure and ground state.", "The crystal lies 9 meV per atom above another structure of this formula, one built by analogy with a form of In₂S₃, in space group I4_1/amd.", "At its size, the gap in r²SCAN+rVV10 is typically 20 to 40% too narrow, by our tests, and can be under half the real one."]}, "run_times": {"this_property": ["Our DFT code, r²SCAN+rVV10 single point with Bader charges (10 atoms, 135 k-points): 20 s on 16 vCPUs (AMD EPYC)."]}}